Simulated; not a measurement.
{"formula": "Ca3Ag3Sb2As", "space_group": "P-62m", "property": "relaxed structure and formation energy", "method": {"name": "r²SCAN", "program": "dft", "known_error": "On compounds other than oxides and halides in our tests, it missed measured formation enthalpies by 0.06 eV per atom and volumes by 1.6% on average. Its competing phases and elements may have used any of our builds. Put on one zero, their energies agreed within 0.13 meV per atom in nine of ten, but about one magnetic run in fifty ended in another state."}, "notes": ["A learned potential took the relaxation's first steps, and DFT finished it. No distortion of lower symmetry was looked for, except any that an order of spins or orbitals brings, so the crystal may be unstable against one.", "The values with spin–orbit coupling rest on a further run, with no atom moved. All the others leave it out.", "The hull is built from a list of measured and predicted phases of these elements, in the same method. Most of those were relaxed by a learned potential and then loosely by DFT, which in a few left the potential's cell as it was.", "In our tests the cohesive energies of 22 transition metals missed by 0.4 eV per atom on average, and a compound carries its elements' errors in proportion.", "Our list of phases has no other structure of this formula, so none was compared.", "Its two gaps alone don't show whether spin–orbit coupling has inverted the bands."], "caution": "Some of these results are doubtful; see the notes after them.", "structure": {"cell": {"a": 7.433, "c": 4.479}, "sites": [["Ca", "3f", 0.399, 0, 0], ["Ag", "3g", 0.7596, 0, 0.5], ["Sb", "2d", "1/3", "2/3", 0.5], ["As", "1a", 0, 0, 0]], "relaxed_in": "r²SCAN", "before_relaxation": {"source": "a calculated one from the Open Quantum Materials Database", "space_group": "P-62m", "cell": {"a": 7.471, "c": 4.484}, "sites": [["Ca", "3f", 0.3995, 0, 0], ["Ag", "3g", 0.7577, 0, 0.5], ["Sb", "2d", "1/3", "2/3", 0.5], ["As", "1a", 0, 0, 0]]}}, "values": {"formation_energy_eV_per_atom": -0.819, "energy_above_hull_meV_per_atom": 23, "cohesive_energy_eV_per_atom": 3.35, "band_gap_eV": 0.0, "states_at_fermi_level_per_eV_per_atom": 0.004, "unenhanced_sommerfeld_coefficient_mJ_per_K2_per_mol_of_atoms": 0.009, "density_g_per_cm3": 5.91, "volume_Å3_per_atom": 23.81, "magnetic_order": "none", "formation_energy_with_spin_orbit_eV_per_atom": -0.818, "band_gap_with_spin_orbit_eV": 0.09, "dimensions_of_bonding": 3, "is_polar": false, "nearest_neighbours_Å": {"Ag–As": 2.86, "Ag–Sb": 2.89, "Ca–As": 2.97}, "neighbours": {"Ca": "1 As at 2.97 Å, 4 Sb at 3.19 Å and 6 Ag (4 at 3.42 and 2 at 3.49 Å)", "Ag": "2 As at 2.86 Å, 2 Sb at 2.89 Å, 2 Ag at 3.09 Å and 6 Ca (4 at 3.42 and 2 at 3.49 Å)", "Sb": "3 Ag at 2.89 Å and 6 Ca at 3.19 Å", "As": "6 Ag at 2.86 Å and 3 Ca at 2.97 Å"}, "shortest_distances_of_other_pairs_Å": {"Ca–Ca": 3.94}, "lowest_mixture_of_other_formulas": [{"formula": "Ca3Ag3SbAs2", "space_group": "P-62m", "share_of_atoms": 0.5, "formation_energy_eV_per_atom": -0.874, "structure_is_from": "OQMD"}, {"formula": "CaAgSb", "space_group": "P-62m", "share_of_atoms": 0.5, "formation_energy_eV_per_atom": -0.808, "structure_is_by_analogy": true}], "energy_above_that_mixture_meV_per_atom": 23}, "notes_on_the_results": {"notes": ["The states at the Fermi level are averaged over about 0.1 eV. The mesh of k-points doesn't resolve so few, so they and the Sommerfeld coefficient are only rough.", "The formation energy is relative to fcc Ca, fcc Ag, rhombohedral Sb and black As (not its usual form).", "The CaAgSb in the mixture lies 7 meV per atom below a measured form, which is in space group Pnma (COD 1509165).", "No moments survive from a start with parallel spins.", "Any gap is under 0.05 eV, as the valence and conduction bands touch or nearly do. They are at most 0.01 eV apart.", "Its bands, in r²SCAN, touch or overlap only slightly, and that functional can close a real gap."]}, "run_times": {"relaxation_and_ground_state": ["The learned potential PET-MAD, first guess at the structure, which DFT may not use (9 atoms): 10 s on 4 vCPUs (AMD EPYC).", "r²SCAN single point, 3 runs (9 atoms): from 8 s (225 k-points) to 28 s (360 k-points) on 4 vCPUs (AMD EPYC), summing to 50 s.", "r²SCAN relaxation (9 atoms, 112 k-points, 5 steps): 21 s on 4 vCPUs (AMD EPYC).", "r²SCAN single point with band energies, 5 runs (9 atoms, 175 k-points): from 15 s (bands at 14 k-points) to 26 s (bands at 38 k-points) on 4 vCPUs (AMD EPYC), summing to 1.9 min.", "r²SCAN single point with band energies (9 atoms, 175 k-points, bands at 309 k-points): 16 s on 16 vCPUs (AMD EPYC).", "r²SCAN single point with density of states (9 atoms, 112 k-points, 896-point k-mesh for the density of states): 25 s on 4 vCPUs (AMD EPYC).", "r²SCAN+SOC single point with density of states (9 atoms, 112 k-points, 896-point k-mesh for the density of states): 28 s on 16 vCPUs (AMD EPYC).", "r²SCAN+SOC single point with band energies, 2 runs (9 atoms, 112 k-points): 14 s (bands at 10 k-points) and 18 s (with a search for the band edges over many further k-points) on 16 vCPUs (AMD EPYC).", "Together these used 35 vCPU-minutes."]}}